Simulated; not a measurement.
{"formula": "IrS2", "space_group": "Pnma", "property": "relaxed structure and ground state", "method": {"name": "r²SCAN+D4", "program": "dft", "in_general": "The crystal is relaxed with density functional theory in a plane-wave PAW code, using r²SCAN+D4, with spin. That is r²SCAN, a meta-GGA functional, with the D4 correction for dispersion forces. DFT starts from a learned potential's guess (PET-MAD or PET-OMat) where that lies near the starting structure, and from the starting structure too where the guess goes far. A few collinear magnetic orders are tried wherever a moment survives, and the relaxation keeps the starting symmetry unless such an order lowers it. All this is at 0 K, for perfectly ordered crystals, without zero-point energy, spin–orbit coupling or a Hubbard U. D4 adds an attraction between pairs of atoms, whose strength goes by their elements, their numbers of neighbours and their estimated charges, and a term for triples. For many elements the pairs' strength can change abruptly with the number of neighbours, which put steps of up to 40 meV per atom in the energies of their measured crystals as we scaled the cells. Such steps turned up with Be, Na, Mg, K, Ca, Cr, Mn, Fe, Co, Ni, Rb, Sr, Tc, Ru, Pd, In, Sn, Cs, Ba, Eu, Re, Os, Tl and Pb, though seldom with some of them. Smaller ones, of up to about 7 meV per atom, also turned up with some of the other elements, most often Mo and W."}, "structure": {"cell": {"a": 19.862, "b": 3.57, "c": 5.633}, "sites": [["Ir", "4c", 0.0773, 0.25, 0.0743], ["Ir", "4c", 0.304, 0.25, 0.0603], ["S", "4c", 0.1233, 0.25, 0.4552], ["S", "4c", 0.2635, 0.25, 0.68], ["S", "4c", 0.3589, 0.25, 0.438], ["S", "4c", 0.4916, 0.25, 0.7248]], "relaxed_in": "r²SCAN+D4", "starting_structure": "a measured one from the Crystallography Open Database", "before_relaxation": {"space_group": "Pnma", "cell": {"a": 19.791, "b": 3.567, "c": 5.624}, "sites": [["Ir", "4c", 0.0769, 0.25, 0.076], ["Ir", "4c", 0.3038, 0.25, 0.0599], ["S", "4c", 0.1247, 0.25, 0.4531], ["S", "4c", 0.2631, 0.25, 0.672], ["S", "4c", 0.3585, 0.25, 0.4388], ["S", "4c", 0.4908, 0.25, 0.727]]}}, "values": {"volume_Å3_per_atom": 16.64, "density_g_per_cm3": 8.53, "formation_energy_eV_per_atom": -0.538, "band_gap_eV": 0.64, "least_direct_gap_eV": 0.75, "magnetic_order": "none"}, "measured": ["Measured at an unlisted temperature: a = 19.791 Å, b = 3.567 Å and c = 5.624 Å (Jobic et al., Journal of Solid State Chemistry 89, 315, 1990; COD 1538595). The relaxed volume is 0.6% larger. In the measured cell, the relaxed fractional coordinates put every atom within 0.05 Å of its measured place."], "notes_on_the_results": {"notes": ["Relaxed IrS₂: space group Pnma, 24 atoms in the primitive cell, 16.64 Å³ per atom, 8.53 g/cm³", "Neighbours: Ir1 has 6 S at 2.32 to 2.40 Å [IrS₆ octahedron, angles 81 to 101°]. Ir2 has 6 S at 2.29 to 2.39 Å [IrS₆ octahedron, angles 81 to 100°]. S1 has 3 Ir (1 at 2.33 and 2 at 2.37 Å). S2 has 3 Ir (1 at 2.29 and 2 at 2.33 Å) and 1 S at 2.34 Å. S3 has 3 Ir (2 at 2.32 and 1 at 2.39 Å) and 1 S at 2.34 Å. S4 has 3 Ir (1 at 2.39 and 2 at 2.40 Å). The shortest Ir–Ir distance is 3.57 Å.", "Formation energy: −0.538 eV per atom, from fcc Ir (space group Fm-3m) and orthorhombic S₈ (space group Fddd).", "Magnetism: no moments survive from a start with parallel spins.", "Band gap (r²SCAN+D4): 0.64 eV, indirect, from a point near k = (0.08, 0.15, 0.19) to a point near k = (0, 0, 0.1). At their nearest, the two edges' k-points lie 0.29 Å⁻¹ apart. The least direct gap is 0.75 eV, at a point near k = (0, 0, 0.09). Here k is in the reciprocal axes of the conventional cell."]}, "run_times": {"this_calculation": ["r²SCAN+D4 single point, 2 runs (24 atoms): 50 s (96 k-points) and 82 s (24 k-points, spin-polarised) on 4 vCPUs (Intel Xeon).", "r²SCAN+D4 single point (24 atoms, 128 k-points): 9 s on 16 vCPUs (AMD EPYC).", "r²SCAN+D4 relaxation (24 atoms, 48 k-points, 7 steps): 46 s on 16 vCPUs (AMD EPYC).", "r²SCAN+D4 single point with band energies, 3 runs (24 atoms, 56 k-points): from 8 s (bands at 26 k-points) to 18 s (bands at 83 k-points) on 16 vCPUs (AMD EPYC), summing to 36 s.", "Together these used 33 vCPU-minutes."]}}